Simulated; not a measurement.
{"film": "amorphous In–Ga–Zn oxide (In:Ga:Zn = 5:1:3)", "defect": "one H in an oxygen vacancy", "method": "Plane-wave PAW DFT in VASP 6.6.1, with the potentials In_d, Ga_d_GW, Zn, O and H, at 450 eV, in a periodic amorphous cell of about 72 metal atoms, made self-consistent at the one k-point (¼, ¼, ¼). Each run begins with a rough one in PBEsol, which in a charged cell gives a BRMIX warning, as it starts from neutral atoms. Every run is a single point at a structure that r²SCAN relaxed in our DFT code, in a cell that a learned potential had quenched. A defect's structure is a minimum from a search about one site. It needn't be the lowest there, nor its charge the stable one. The cell has one defect for about 100 O, and a uniform background cancels any charge. Its O are matched to the perfect film's by the least movement, which also names any vacant site, and a distance from the defect is from the nearest of that site and its H. r²SCAN and LAK are meta-GGAs, and HSE06 is a screened hybrid. A shift is a core electron's binding energy, as XPS sees it, less its element's mean in the perfect cell. An initial-state shift has no hole, and is that of the depth of r²SCAN's 1s level, for the metals too. A shift with the hole comes from the cost in total energy of taking an electron from one atom's O 1s, In 3d, Ga 2p or Zn 2p shell and out of the cell, while the valence electrons relax, without spin, and the atoms and the other core electrons are held. That cost less the 1s level's depth is set against its mean over eight O, or two atoms of that metal, drawn at random from the perfect cell, and the difference is added to the initial-state shift. A defect's cell is aligned with the perfect one on the levels of the half of the atoms that lie furthest from the defect. The atoms described are any hydroxyl's O, the nearest metal to any H on metal and, where electrons are trapped, the nearby metal or pair of metals whose spheres gain most s electrons in r²SCAN. Beside an H, those must also match the metals that hold the electrons in our DFT code. If that leaves no O or no metal, the most changed one is added, which is that within 4 Å whose 1s level the defect moves most, up or down. In, Ga and Zn count as bonded to O within 2.65, 2.35 and 2.5 Å, and to H within 2.45, 2.2 and 2.25, and H to O within 1.3.", "film's_making": "The film is modelled by 6 cubic, periodic and stoichiometric cells of 168 atoms, with no surface and no hydrogen of their own. A learned potential cooled each from a melt, at 10 K/ps from 1,900 to 700 K, at no pressure. 2 more of this film's cells were dropped for beginning to crystallise. r²SCAN relaxed the cells to zero pressure, though a cube keeps a shear stress of about 1 GPa, and aged them: it put a vacancy (neutral, and +2) or a proton at each O, or a hydride beside each metal atom, relaxed, undid that and relaxed again, and kept any form that was over 0.04 eV lower with no O–O or metal–metal bond. A wider search can still find lower ones. A sputtered or ALD film isn't made so, and its structure may differ.", "known_errors": "An initial-state shift can have the wrong sign beside a defect: in our first 450 or so defects, r²SCAN's hole added 0.4 to 1.0 eV at a hydroxyl, and took 0.3 to 1.0 eV from a metal with trapped electrons, 0.2 ± 0.1 from a hydride's metal and 0.1 ± 0.2 from an O beside a vacancy. Beside a charged defect that was alone, with no free carriers, the shifts would be roughly 0.2 eV higher for each positive charge and lower for each negative one, which can be 100% of them, and that isn't added. The few drawn atoms leave the zero of the shifts with a hole unsure by about 0.04 eV, or 8% of a shift of 0.5 eV. In five defects' cells, a cutoff of 600 eV or four k-points moved r²SCAN's shifts by at most 0.01 eV, or 2% of their mean size. Between gases, such shifts were within about 5% of those of PySCF with all electrons, though each metal had only two or three gases. No larger cell was tried, and no second code has repeated a film.", "lab_check": "Against hydroxyls' measured O 1s shifts in eight crystalline hydroxides and oxyhydroxides, r²SCAN's were 14% (0.16 eV) off on average, mostly too small, which passes our bar of 25%. LAK's and HSE06's were 12% off. In amorphous InGaZnO₄, ZnGa₂O₄ and ZnAl₂O₄, seven separations of O 1s from a metal's line, less the same in that metal's own oxide, were 92% (0.23 eV) off in r²SCAN, which misses that bar, though the sources themselves scatter by 0.1 to 0.3 eV. The shifts of metal–metal bonds in GaSe and InSe had the right sign and were 33% too small, but are too few for a test. No shift at a vacancy or a hydride was checked.", "series": "XPS shifts: single H atoms in oxygen vacancies in amorphous In–Ga–Zn oxide (In:Ga:Zn = 5:1:3)", "cell": {"name": "cell 2, site 94", "atoms_with_no_defect": "In40 Ga8 Zn24 O96", "side_Å": 12.97, "film's_density_g/cm³": 6.31}, "charge": "+1", "hydrogen_is": "H on metal", "metals_about_the_vacant_site_in_the_perfect_film": "In3Zn", "atoms_within_4_Å_of_the_defect_or_described_below,_by_their_numbers_in_this_cell,_xyz_in_Å": "the vacant site: -0.65 -0.02 0.59; H 167: 0.00 0.00 0.00; In 4: 0.19 -1.80 0.37; In 6: -0.65 1.31 -1.43; O 165: -2.54 1.21 -0.33; In 33: -3.11 -0.47 0.86; O 96: -2.10 -2.15 -0.04; O 87: -0.01 -1.85 2.59; Zn 62: -1.45 -0.60 3.32; O 160: -1.44 -0.43 -2.49; O 77: -2.74 0.99 2.42; O 113: 2.83 0.96 -0.52; O 136: 2.39 -1.72 0.76; O 164: 0.16 3.10 -0.34; O 102: 0.10 -2.55 -1.80; O 140: 1.01 1.58 -2.73; In 9: -2.60 2.72 1.20; O 155: -2.93 -1.71 2.62; O 90: -0.22 0.69 4.08; In 38: 2.21 2.79 -1.45; In 8: 1.96 -1.29 3.11; O 81: 2.38 0.72 2.95; O 148: 0.43 -3.88 0.52; Zn 55: -0.29 -1.76 -3.57", "about_this_form": ["This form is a minimum in r²SCAN, but not in HSE06. Relaxing it in HSE06 in our DFT code led to another structure, with a move of 0.6 Å. All values here, HSE06's included, are at r²SCAN's structure."], "atoms": [{"line": "O 1s of atom 165", "is": "the most changed O within 4 Å", "neighbours_(and_how_many_O_each_metal_has)": "Zn at 1.99 Å (4 O), In at 2.13 Å (5 O), In at 2.15 Å (5 O), In at 2.19 Å (5 O)", "from_the_defect_Å": 2.43, "in_the_perfect_film": "Zn at 1.92 Å (4 O), In at 2.13 Å (6 O), In at 2.17 Å (5 O), In at 2.23 Å (6 O)", "moved_from_there_Å": 0.3, "initial-state_shift_in_r²SCAN_eV": 0.27, "of_which_the_change_from_the_perfect_film_eV": 0.33, "shift_with_the_hole_eV": {"r²SCAN": 0.18, "LAK": 0.17, "HSE06": 0.2}}, {"line": "In 3d of atom 4", "is": "the nearest metal to an H on metal", "neighbours": "O at 2.10, 2.23, 2.24, 2.30 and 2.35 Å; H at 1.85 Å; nearest metal In at 3.12 Å", "from_the_defect_Å": 1.85, "in_the_perfect_film": "O at 2.07, 2.10, 2.17, 2.22, 2.23 and 2.61 Å; nearest metal Zn at 3.06 Å", "moved_from_there_Å": 0.14, "initial-state_shift_in_r²SCAN_eV": 0.18, "of_which_the_change_from_the_perfect_film_eV": 0.27, "shift_with_the_hole_eV": {"r²SCAN": -0.05, "LAK": -0.04, "HSE06": -0.08}}], "other_atoms_within_4_Å": {"columns": "the atom (and its neighbours), its distance from the defect in Å, its initial-state shift in r²SCAN, and the change in that from the perfect film, in eV", "rows": ["In 6 (5 O and 1 H, was 6 O) 2.05 0.30 0.04", "In 33 (5 O, was 6 O) 2.51 0.15 0.12", "O 96 (In2Zn2, was In3Zn2) 2.65 0.11 0.28", "O 87 (In3Zn) 2.78 -0.03 0.08", "Zn 62 (5 O) 2.90 -0.03 0.18", "O 160 (In2Zn2) 2.91 0.00 -0.07", "O 77 (In2Zn3) 2.96 -0.02 0.21", "O 113 (In3) 3.03 -0.93 -0.08", "O 136 (In4) 3.05 0.01 -0.05", "O 164 (In3Zn) 3.12 0.18 -0.02", "O 102 (In3Zn) 3.12 0.08 -0.11", "O 140 (In3) 3.31 -0.27 0.10", "In 9 (5 O) 3.42 -0.22 0.09", "O 155 (InZn3) 3.49 -0.17 0.07", "O 90 (In2Zn2) 3.59 -0.60 -0.28", "In 38 (6 O) 3.84 -0.29 -0.08", "In 8 (5 O) 3.85 0.49 -0.06", "O 81 (In3) 3.86 -0.26 -0.10", "O 148 (In3) 3.94 -0.56 -0.01", "Zn 55 (4 O) 3.99 0.00 -0.09"]}, "initial-state_shifts_in_r²SCAN_of_the_cell's_95_O": {"mean_change_from_the_perfect_film_of_the_14_within_4_Å_eV": 0.03, "greatest_eV": {"here": 0.98, "at_the_same_sites_in_the_perfect_film": 1.08}, "number_over_+0.8_eV": {"here": 2, "at_the_same_sites_in_the_perfect_film": 2}}, "rough_addition_to_the_shifts_beside_the_defect_if_it_were_alone,_with_no_background_or_free_carriers,_as_a_point_charge_in_the_film's_calculated_static_permittivity_eV": 0.18, "mean_seconds_for_one_hole_on_16_vCPUs,_with_the_last_two_starting_from_r²SCAN's_orbitals": {"the start in PBEsol": 250, "r²SCAN": 435, "LAK": 572, "HSE06": 2918}, "run_times": ["r²SCAN ground state, with core levels and field gradients, in VASP, 2 runs (168 atoms): 526 to 593 s each on 16 vCPUs (AMD EPYC, Intel Xeon).", "single points with a core hole in r²SCAN, then LAK, then HSE06, in VASP, 2 runs (168 atoms): 3,755 to 4,600 s each on 16 vCPUs (AMD EPYC).", "LAK ground state, with core levels and field gradients, in VASP (168 atoms): 1,039 s on 16 vCPUs (Intel Xeon).", "HSE06 ground state, with core levels and field gradients, in VASP (168 atoms): 3,499 s on 16 vCPUs (AMD EPYC)."]}